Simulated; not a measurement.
{"formula": "BaCaNiF7", "space_group": "P2_1/c", "property": "effective masses", "method": {"name": "r²SCAN+U without spin–orbit coupling or phonons, as the bare bands' conductivity masses, averaged over each edge's carriers at 300 K", "program": "The DFT code and BoltzTraP2 26.3.1"}, "notes": ["A carrier's mass is the harmonic mean over directions.", "The distance to the next band is the least at one k-point, among the states within 0.1 eV of the edge.", "The moments are held in their order, which a real crystal may have lost at 300 K. Another order, even of nearly the same energy, can halve or double a heavy mass.", "Values are capped at 50 mₑ. A heavier mass is only rough, and the interpolation's noise can make it far too light.", "These masses can depend strongly on the U, and with the same U two codes differed by a quarter in one of our tests. Real carriers in such a crystal may hop as small polarons, which are left out.", "Coordinates of k are in the reciprocal axes of the conventional cell.", "The remaining notes are on the crystal's structure and ground state.", "In our tests on five chlorides and bromides, the gap in r²SCAN with a U was up to 1.5 eV too narrow. We have tested no fluoride, whose gap may be several eV too narrow.", "r²SCAN+U can choose the wrong magnetic order, or give one to a crystal that really has none."], "caution": "Some of these results are doubtful; see the notes after them.", "structure": {"cell": {"a": 5.556, "b": 10.859, "c": 9.206, "beta": 93.34}, "sites": [["Ba", "4e", 0.2237, 0.1565, 0.475], ["Ca", "4e", 0.2312, 0.575, 0.3677], ["Ni", "4e", 0.3064, 0.6584, 0.7017], ["F", "4e", 0.0256, 0.7429, 0.7839], ["F", "4e", 0.1247, 0.5227, 0.1433], ["F", "4e", 0.132, 0.5304, 0.613], ["F", "4e", 0.2347, 0.7448, 0.5407], ["F", "4e", 0.3878, 0.5639, 0.855], ["F", "4e", 0.4188, 0.1044, 0.9118], ["F", "4e", 0.5027, 0.7138, 0.2788]], "relaxed_in": "r²SCAN+U (U = 2.4 eV on Ni)", "starting_structure": "a calculated one from the Alexandria database"}, "values": {"electron_mass_mₑ": 19, "electron_masses_by_direction_mₑ": {"at 5° from [101]": 7.4, "at 23° from [10−1]": 49, "along b": "over 50"}, "electron_density_of_states_mass_mₑ": 12, "effective_density_of_conduction_states_at_300_K_per_cm3": 1e+21, "conduction_bottom_at": "zone-boundary point k = (0, 0.5, 0)", "distance_to_the_next_conduction_band_of_its_spin_eV": 0.01, "hole_mass_mₑ": 26, "hole_masses_by_direction_mₑ": {"along a": 8.9, "normal to the ab plane": "over 50", "along b": "over 50"}, "hole_density_of_states_mass_mₑ": 18, "effective_density_of_valence_states_at_300_K_per_cm3": 1.9e+21, "valence_top_at": "near k = (0.09, 0.28, 0.33)", "distance_to_the_next_valence_band_of_its_spin_eV": 0.0}, "ground_state": {"method": "r²SCAN+U", "program": "dft", "energy_above_hull_meV_per_atom": 40, "magnetic_order": "antiferromagnetic", "kind_of_order_is_decided_in_this_method": false}, "notes_on_the_results": {"notes": ["Electrons, whose edge lies at the zone-boundary point k = (0, 0.5, 0): 7.41 mₑ at 5° from [101], 49.4 at 23° from [10−1] and 330 along b, with a harmonic mean of 19.0. Their density-of-states mass, with all bands and valleys, is 12.0 mₑ. At the edge's own wavevector, the next band of its spin lies 0.14 eV higher. Among the states within 0.1 eV of the edge, that vertical distance falls to about 0.01 eV.", "The valence band comes within 0.02 eV of its top at the zone-boundary point k = (0, 0.5, 0) too.", "Holes, whose edge lies at a point near k = (0.09, 0.28, 0.33): 8.92 mₑ along a, 350 normal to the ab plane and 440 along b, with a harmonic mean of 25.6. Their band comes within 0.02 eV of that edge at the zone-boundary point k = (0, 0.5, 0), where the gap counts as direct. Their density-of-states mass, with all bands and valleys, is 18.1 mₑ. At the edge's own wavevector, the next band of its spin lies 0.05 eV lower. Among the states within 0.1 eV of the edge, that vertical distance falls to zero.", "The gap of these bands, 1.49 eV, is well under HSE06's, 3.33, but HSE06 can overstate the gaps of such compounds, so either may be the nearer.", "The remaining notes are on the crystal's structure and ground state.", "The magnetic order is undecided, since the lowest states are too close to rank with confidence."], "on_the_method": {"known_error": "We have no test on magnets or on bands as narrow as its electrons' and holes', whose masses depend strongly on the functional and the U, and whose real carriers often hop as small polarons."}}, "run_times": {"this_property": ["r²SCAN+U single point with band energies, 9 runs (40 atoms, 72 k-points, spin-polarised): from 97 s (bands at 1 k-point) to 6.3 min (bands at 227 k-points) on 16 vCPUs, summing to 36 min.", "BoltzTraP2, band interpolation and Boltzmann transport (40 atoms, 16 bands, 542 irreducible k-points): 6 s on 4 vCPUs (AMD EPYC).", "Together these used 9.5 vCPU-hours."]}}